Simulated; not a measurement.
{"formula": "Na2Ta4O11", "space_group": "R-3c", "property": "the gap in a hybrid made for molecules, with unscreened exchange at long range", "method": {"name": "a long-range corrected hybrid, starting from the crystal as relaxed in r²SCAN", "program": "dft", "settings": {"hybrid": "CAM-B3LYP"}, "run_in": "CAM-B3LYP", "as_run": ["The DFT code calculated the crystal as relaxed in r²SCAN, with no atom moved, in CAM-B3LYP, which has 19% exact exchange at short range and 65% at long range, with parameters fitted to molecules."], "in_general": "CAM-B3LYP (Yanai et al., 2004) and LC-ωPBE (Vydrov and Scuseria, 2006) lack a crystal's screening. Spin–orbit coupling and zero-point motion are left out. Allowing for those, in our tests CAM-B3LYP's gaps were 1 to 3 eV too wide in semiconductors and main-group oxides, and LC-ωPBE's 4 to 5, reaching 5 and 7 with partly filled d shells. CAM-B3LYP was within about 1 eV in alkali halides and alkaline-earth fluorides. The DFT code gives the levels and the moments. Our own scripts find the band edges, taking levels between the k-mesh's points from a like hybrid of shorter range."}, "notes": ["The DFT code calculated the crystal as relaxed in r²SCAN, with no atom moved, in CAM-B3LYP, which has 19% exact exchange at short range and 65% at long range, with parameters fitted to molecules."], "values": {"band_gap_by_CAM-B3LYP_in_eV": 8.16}, "structure": {"cell": {"a": 6.212, "c": 36.685}, "sites": [["Na", "12c", 0, 0, 0.1655], ["Ta", "6b", 0, 0, 0], ["Ta", "18e", 0.3633, 0, 0.25], ["O", "12c", 0, 0, 0.0939], ["O", "18e", 0.752, 0, 0.25], ["O", "36f", 0.0319, 0.2775, 0.5307]], "relaxed_in": "r²SCAN", "starting_structure": "a measured one from the Crystallography Open Database"}, "notes_on_the_results": {"notes": ["Band gap (CAM-B3LYP): 8.16 eV, indirect, from Γ to the zone-boundary point k = (0, 0.5, 1). The least direct gap is 8.30 eV, at the zone-boundary point k = (0, 0.5, 1). r²SCAN's own gap is 4.01 eV, and its least direct gap is 4.12 eV. Here k is in the reciprocal axes of the conventional cell."]}, "run_times": {"this_calculation": ["CAM-B3LYP single point (34 atoms, 16 k-points): 35 s on 16 vCPUs (AMD EPYC).", "The DFT code, double-range-separated hybrid single point with band energies (34 atoms, 16 k-points, bands at 2 k-points): 51 s on 16 vCPUs (AMD EPYC).", "Together these used 23 vCPU-minutes."]}}